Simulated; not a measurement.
{"formula": "AcZrSbO6", "space_group": "P-31c", "property": "Bader charges", "method": {"name": "r²SCAN, with Bader's analysis of the density", "program": "our DFT code", "known_error": "In our tests on over 100 crystals, our DFT code's and VASP's mean charges of an element differed by 0.01 e in the median, and by about 0.3 e at most, in perchlorates, where our DFT code's match a calculation with all the electrons."}, "notes": ["A Bader charge is not an oxidation state: in a salt it's usually smaller, and in an alloy it also counts how the atoms share the space.", "Our own script averages the atoms' charges, and gives any maximum of the density on a bond between two like atoms of a non-metal or metalloid to those atoms.", "The values leave out spin–orbit coupling.", "The remaining notes are on the crystal's structure and ground state.", "The gap in r²SCAN is typically 20 to 30% too narrow, by our tests."], "values": {"mean_charges_e": {"Ac": 2.42, "Zr": 2.67, "Sb": 3.06, "O": -1.36}, "mean_basin_volumes_Å3": {"Ac": 23.0, "Zr": 10.2, "Sb": 8.9, "O": 15.8}}, "structure": {"cell": {"a": 5.448, "c": 10.641}, "sites": [["Ac", "2b", 0, 0, 0], ["Zr", "2c", "1/3", "2/3", 0.25], ["Sb", "2d", "2/3", "1/3", 0.25], ["O", "12i", 0.0155, 0.3818, 0.6449]], "relaxed_in": "r²SCAN", "starting_structure": "a calculated one from the Alexandria database"}, "ground_state": {"method": "r²SCAN", "program": "our DFT code", "energy_above_hull_meV_per_atom": 35, "magnetic_order": "none"}, "run_times": {"this_property": ["Our DFT code, r²SCAN single point with Bader charges (18 atoms, 196 k-points): 36 s on 4 vCPUs (Intel Xeon)."]}}